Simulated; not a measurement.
{"material": "amorphous Si₀.₆Ti₀.₄O₂ on Si", "family": "amorphous insulators on silicon, germanium and other cubic channels", "design": {"channel": "Si", "host": "Si", "guest": "Ti", "share": 0.4, "nitrogen": 0}, "what": "one periodic stack of amorphous Si₀.₆Ti₀.₄O₂ and Si(001), with two interfaces", "formula": "Ti16O96Si112", "method": "A stack is periodic, with two abrupt interfaces on Si(001), and has no native oxide, interlayer, hydrogen or fixed charge. The insulator has just enough extra anions to take the electrons of the faces' cut bonds. The insulator was melted and quenched between the faces by the learned potential PET-MAD, with every mass set to 25 u, under restraints that keep the channel whole, its back bonds free of anions, the anions apart and the film unpolarised. Then r²SCAN relaxed it for up to about eight steps at one k-point, with the channel's inner planes held, and lined up the two sides by the potentials at their atoms. The insulator's edges are medians over 6 cells of the glass alone, which PET-MAD quenched and r²SCAN relaxed. They are from PBE0 with 1/ε∞ of exact exchange, in one snapshot of PET-MAD's zero-point and 300 K vibrations. The channel's edges are HSE06's at r²SCAN's lattice, with the valence edge raised as spin–orbit coupling raises r²SCAN's. The code is our DFT code, but for the channel's lattice and spin–orbit shift and the glass's ε∞, which are VASP's.", "check_against_measurements": {"summary": "This method failed its check, against internal photoemission from one group on 12 channels and photoemission from seven groups on silicon. Between channels, a change in the insulator's conduction edge over the channel's valence edge was 0.68 eV off (root mean square), where 0.5 was allowed and predicting no change gives 0.70. A change of insulator was 0.69 eV off for electrons, against 0.64, and 0.87 for holes, against 0.92. Without silica, both were about twice as far off as predicting no change. Against internal photoemission, the conduction edges of insulators other than silica lay 0.5 eV too low on silicon, on average, and 0.5 eV too high on germanium. Barriers for holes were 0.7 eV too high on average, and Al₂O₃'s and HfO₂'s on silicon 0.9 to 2.3 eV too high. Nine of the alloy channels weren't compared, SiGe among them. The channel's gap, which the barrier for electrons subtracts, is unchecked, as are the density, the permittivity and the bonds.", "properties": {}}, "caveats": ["The potential feels no long-range field, and it sets where the ions near the interface end up, and so the interface's dipole. Melting eight pairs again in r²SCAN moved their mean barriers by up to 0.7 eV, and the standard errors leave that out.", "A stack has a gap if r²SCAN gives it over 0.3 eV at its one k-point. The others are averaged in, and the mean is unsound if they are the majority.", "By our own rule, a cell is partly crystallised if its cations' strongest Bragg peak is over half a perfect crystal's. Glassy ones have 0.15 to 0.4 of it, and some lie between.", "The hybrid's gaps of these glasses can miss those of real films by about 2 eV either way. Silica's is 9.9 eV against a measured 8.9 (Afanas'ev and Stesmans, 2000)."], "against_photoemission": "This very pair wasn't compared. In the check's Si₀.₆Hf₀.₄O₂ on Si, the insulator's conduction edge over the channel's valence edge is 0.28 eV above one group's measured value, and the barrier for holes is 1.22 eV above one group's measured value. In the check's SiO₂ on Si, the insulator's conduction edge over the channel's valence edge is 0.11 eV below the median of 3 series of measurements (whose values span 0.2 eV), and the barrier for holes is 1.13 eV above the median of 5 series of measurements (whose values span 0.5 eV). This design may miss by another amount.", "this_stack": {"electron_barrier_ev": null, "hole_barrier_ev": null, "r2scan_gap_at_one_k_point_ev": 0.195}, "mean_of_all_stacks": {"electron_barrier_ev": null, "hole_barrier_ev": null, "percent_with_a_gap": 40.0}, "partly_crystallised": false, "strongest_bragg_peak_of_the_cations": 0.21, "mean_atom_of_the_channel_faces": {"bonds_to_insulator_anions": 2.0, "bonds_to_insulator_cations": 0.0, "bonds_along_the_face": 0.0, "share_with_under_four_bonds": 0.0}, "largest_force_left_ev_angstrom": 0.106, "quench_ps": 13.8, "structure_from_learned_potential": {"lattice_angstrom": [[10.88, 0.0, 0.0], [0.0, 10.88, 0.0], [0.0, 0.0, 31.897]], "sites_fractional": [["Si", 0.0114, 0.0084, 0.4299], ["Si", 0.2187, 0.2136, 0.4285], ["Si", 0.0224, 0.5105, 0.4262], ["Si", 0.2271, 0.7251, 0.4218], ["Si", 0.5197, 0.0102, 0.4275], ["Si", 0.7185, 0.2304, 0.4306], ["Si", 0.5033, 0.5293, 0.4264], ["Si", 0.7217, 0.7227, 0.4285], ["Si", 0.1244, 0.365, 0.3847], ["Si", 0.3702, 0.1159, 0.3864], ["Si", 0.1184, 0.8749, 0.3842], ["Si", 0.3718, 0.6265, 0.379], ["Si", 0.6137, 0.3746, 0.3878], ["Si", 0.8707, 0.1252, 0.3884], ["Si", 0.6246, 0.8689, 0.3845], ["Si", 0.8696, 0.6171, 0.3867], ["Si", 0.9944, 0.2465, 0.3424], ["Si", 0.2479, 0.9956, 0.3416], ["Si", 0.9935, 0.7457, 0.3425], ["Si", 0.247, 0.4929, 0.3407], ["Si", 0.4938, 0.2475, 0.3432], ["Si", 0.7502, 0.9991, 0.3429], ["Si", 0.4996, 0.7525, 0.3397], ["Si", 0.7454, 0.4941, 0.3431], ["Si", 0.125, 0.125, 0.2985], ["Si", 0.375, 0.375, 0.2985], ["Si", 0.125, 0.625, 0.2985], ["Si", 0.375, 0.875, 0.2985], ["Si", 0.625, 0.125, 0.2985], ["Si", 0.875, 0.375, 0.2985], ["Si", 0.625, 0.625, 0.2985], ["Si", 0.875, 0.875, 0.2985], ["Si", 0.0, 0.0, 0.2558], ["Si", 0.25, 0.25, 0.2558], ["Si", 0.0, 0.5, 0.2558], ["Si", 0.25, 0.75, 0.2558], ["Si", 0.5, 0.0, 0.2558], ["Si", 0.75, 0.25, 0.2558], ["Si", 0.5, 0.5, 0.2558], ["Si", 0.75, 0.75, 0.2558], ["Si", 0.125, 0.375, 0.2132], ["Si", 0.375, 0.125, 0.2132], ["Si", 0.125, 0.875, 0.2132], ["Si", 0.375, 0.625, 0.2132], ["Si", 0.625, 0.375, 0.2132], ["Si", 0.875, 0.125, 0.2132], ["Si", 0.625, 0.875, 0.2132], ["Si", 0.875, 0.625, 0.2132], ["Si", 0.0, 0.25, 0.1705], ["Si", 0.25, 0.0, 0.1705], ["Si", 0.0, 0.75, 0.1705], ["Si", 0.25, 0.5, 0.1705], ["Si", 0.5, 0.25, 0.1705], ["Si", 0.75, 0.0, 0.1705], ["Si", 0.5, 0.75, 0.1705], ["Si", 0.75, 0.5, 0.1705], ["Si", 0.125, 0.125, 0.1279], ["Si", 0.375, 0.375, 0.1279], ["Si", 0.125, 0.625, 0.1279], ["Si", 0.375, 0.875, 0.1279], ["Si", 0.625, 0.125, 0.1279], ["Si", 0.875, 0.375, 0.1279], ["Si", 0.625, 0.625, 0.1279], ["Si", 0.875, 0.875, 0.1279], ["Si", 0.0006, 0.9978, 0.0862], ["Si", 0.2563, 0.2482, 0.0839], ["Si", 0.9988, 0.4976, 0.0861], ["Si", 0.2493, 0.7538, 0.0872], ["Si", 0.4945, 0.0065, 0.0846], ["Si", 0.7482, 0.2543, 0.084], ["Si", 0.5033, 0.4916, 0.0858], ["Si", 0.7516, 0.7526, 0.0869], ["Si", 0.1265, 0.3739, 0.0446], ["Si", 0.3784, 0.1284, 0.0358], ["Si", 0.1294, 0.8787, 0.0433], ["Si", 0.375, 0.6224, 0.0495], ["Si", 0.6219, 0.3735, 0.0374], ["Si", 0.8767, 0.1242, 0.0452], ["Si", 0.6282, 0.8829, 0.0468], ["Si", 0.8763, 0.6273, 0.045], ["Si", 0.0232, 0.2246, 0.0049], ["Si", 0.2286, 0.0171, 0.9968], ["Si", 0.0223, 0.7324, 0.0044], ["Si", 0.2289, 0.5281, 0.0073], ["Si", 0.5279, 0.2268, 0.9888], ["Si", 0.7351, 0.0204, 0.003], ["Si", 0.514, 0.7373, 0.0119], ["Si", 0.7251, 0.5356, 0.0037], ["O", 0.3297, 0.7577, 0.9015], ["O", 0.785, 0.8585, 0.5505], ["O", 0.8823, 0.3705, 0.893], ["O", 0.765, 0.5144, 0.955], ["Ti", 0.4044, 0.3307, 0.7981], ["Si", 0.4126, 0.2503, 0.8964], ["Si", 0.407, 0.6366, 0.8851], ["Si", 0.4765, 0.6653, 0.589], ["O", 0.0144, 0.3132, 0.7641], ["O", 0.7561, 0.1367, 0.6286], ["O", 0.1091, 0.1001, 0.7525], ["Ti", 0.9001, 0.4305, 0.765], ["O", 0.8112, 0.9234, 0.7022], ["O", 0.2534, 0.2753, 0.78], ["O", 0.0753, 0.0389, 0.8347], ["O", 0.1248, 0.6193, 0.4334], ["Ti", 0.2997, 0.8828, 0.64], ["Si", 0.4844, 0.899, 0.7787], ["O", 0.3997, 0.7539, 0.6207], ["O", 0.0947, 0.4293, 0.9176], ["O", 0.1225, 0.1214, 0.9879], ["O", 0.9139, 0.9733, 0.7788], ["O", 0.345, 0.0909, 0.5413], ["O", 0.6826, 0.2871, 0.861], ["O", 0.3033, 0.529, 0.8858], ["Ti", 0.4275, 0.0813, 0.7009], ["O", 0.9574, 0.9467, 0.9008], ["O", 0.6311, 0.0523, 0.8607], ["O", 0.9971, 0.7401, 0.7038], ["O", 0.7119, 0.532, 0.8728], ["Si", 0.4941, 0.0035, 0.8679], ["O", 0.2725, 0.2642, 0.4727], ["O", 0.0279, 0.8674, 0.5454], ["O", 0.4992, 0.2585, 0.9392], ["O", 0.3659, 0.494, 0.7822], ["O", 0.1499, 0.8822, 0.7782], ["O", 0.1793, 0.5507, 0.519], ["O", 0.1152, 0.112, 0.4429], ["O", 0.3993, 0.1122, 0.879], ["O", 0.4167, 0.5091, 0.4679], ["O", 0.8134, 0.1867, 0.5505], ["O", 0.7716, 0.426, 0.727], ["Si", 0.6926, 0.5483, 0.7112], ["O", 0.9507, 0.2722, 0.6101], ["O", 0.8304, 0.419, 0.8147], ["O", 0.1649, 0.2818, 0.7005], ["O", 0.141, 0.2615, 0.5565], ["Ti", 0.6868, 0.6219, 0.9187], ["O", 0.7459, 0.281, 0.4784], ["O", 0.4116, 0.6716, 0.5434], ["O", 0.9552, 0.2902, 0.9655], ["O", 0.7749, 0.7673, 0.9143], ["O", 0.5879, 0.1521, 0.5241], ["Ti", 0.708, 0.0197, 0.6646], ["O", 0.1438, 0.3978, 0.6242], ["O", 0.494, 0.2495, 0.7011], ["O", 0.7258, 0.1583, 0.7914], ["Si", 0.0226, 0.9016, 0.5934], ["O", 0.4265, 0.7595, 0.7691], ["O", 0.323, 0.4426, 0.6752], ["O", 0.1268, 0.6301, 0.993], ["O", 0.5666, 0.3931, 0.7785], ["O", 0.7736, 0.6441, 0.6838], ["Si", 0.139, 0.2451, 0.7492], ["O", 0.9532, 0.6591, 0.5134], ["O", 0.5059, 0.2951, 0.616], ["O", 0.5186, 0.6187, 0.9185], ["Ti", 0.3229, 0.6136, 0.5005], ["Si", 0.722, 0.1549, 0.8425], ["Si", 0.7, 0.2497, 0.5257], ["O", 0.9957, 0.4568, 0.4734], ["Si", 0.5108, 0.3848, 0.5751], ["O", 0.4385, 0.3314, 0.8545], ["O", 0.4859, 0.5164, 0.6001], ["O", 0.0883, 0.5105, 0.6937], ["Si", 0.0574, 0.3486, 0.5865], ["O", 0.9714, 0.5773, 0.7621], ["O", 0.5579, 0.9318, 0.5701], ["Ti", 0.474, 0.3829, 0.6636], ["O", 0.7716, 0.7795, 0.4709], ["O", 0.6209, 0.1181, 0.4367], ["O", 0.2738, 0.9566, 0.9518], ["O", 0.4789, 0.9603, 0.4739], ["O", 0.799, 0.9611, 0.962], ["O", 0.4311, 0.801, 0.9764], ["O", 0.6406, 0.3691, 0.5502], ["O", 0.6192, 0.7062, 0.5865], ["Si", 0.6744, 0.844, 0.5829], ["Si", 0.0296, 0.5342, 0.5163], ["O", 0.0447, 0.185, 0.8994], ["O", 0.7134, 0.1274, 0.7169], ["Ti", 0.4924, 0.5934, 0.7856], ["Si", 0.2421, 0.437, 0.9192], ["Si", 0.9861, 0.0701, 0.8735], ["O", 0.6357, 0.1227, 0.9873], ["O", 0.321, 0.0467, 0.662], ["Si", 0.8738, 0.8657, 0.9325], ["O", 0.957, 0.0349, 0.6003], ["Si", 0.064, 0.6241, 0.7254], ["Si", 0.7756, 0.4037, 0.8608], ["O", 0.6293, 0.9201, 0.7707], ["O", 0.5866, 0.4878, 0.6823], ["Ti", 0.8656, 0.7804, 0.671], ["O", 0.5471, 0.9973, 0.6767], ["O", 0.3899, 0.9694, 0.7462], ["O", 0.4509, 0.9275, 0.8272], ["O", 0.9582, 0.9362, 0.4695], ["Ti", 0.6122, 0.2518, 0.7523], ["O", 0.2923, 0.7474, 0.4677], ["O", 0.2935, 0.4779, 0.965], ["O", 0.2813, 0.2955, 0.9133], ["Ti", 0.2624, 0.8076, 0.7452], ["Si", 0.0605, 0.9985, 0.7857], ["Ti", 0.767, 0.0074, 0.7542], ["O", 0.1654, 0.9044, 0.6104], ["Si", 0.378, 0.8609, 0.9342], ["Ti", 0.2842, 0.2425, 0.5288], ["O", 0.8562, 0.1203, 0.8576], ["Si", 0.8704, 0.1545, 0.5962], ["O", 0.494, 0.9238, 0.9107], ["O", 0.4777, 0.6422, 0.8403], ["O", 0.9954, 0.4552, 0.5581], ["Ti", 0.4909, 0.0214, 0.5273], ["O", 0.6241, 0.6479, 0.9934], ["O", 0.7226, 0.8773, 0.6309], ["O", 0.9531, 0.8013, 0.6236], ["Si", 0.1781, 0.4081, 0.6729], ["O", 0.251, 0.8254, 0.6896], ["O", 0.3937, 0.3582, 0.5456], ["O", 0.1937, 0.6584, 0.7473], ["O", 0.4858, 0.1804, 0.7769], ["O", 0.6147, 0.6217, 0.4404], ["O", 0.63, 0.6161, 0.7513], ["Si", 0.9968, 0.3164, 0.9174], ["O", 0.9697, 0.7889, 0.9612], ["Ti", 0.8999, 0.8195, 0.5093]]}, "structure_after_r2scan": {"lattice_angstrom": [[10.88, 0.0, 0.0], [0.0, 10.88, 0.0], [0.0, 0.0, 31.897]], "sites_fractional": [["Si", 0.0135, 0.015, 0.4264], ["Si", 0.2221, 0.2169, 0.4266], ["Si", 0.0248, 0.5139, 0.4249], ["Si", 0.2293, 0.7285, 0.4186], ["Si", 0.5226, 0.0147, 0.4253], ["Si", 0.7199, 0.2352, 0.4273], ["Si", 0.5043, 0.5323, 0.4235], ["Si", 0.7237, 0.7237, 0.426], ["Si", 0.1261, 0.3674, 0.3843], ["Si", 0.3719, 0.1184, 0.3853], ["Si", 0.1196, 0.8785, 0.3827], ["Si", 0.3728, 0.6286, 0.3769], ["Si", 0.6138, 0.3776, 0.386], ["Si", 0.872, 0.1302, 0.3866], ["Si", 0.6265, 0.8714, 0.3837], ["Si", 0.8713, 0.6178, 0.3858], ["Si", 0.9969, 0.2488, 0.3414], ["Si", 0.2496, 0.9976, 0.3406], ["Si", 0.9951, 0.7466, 0.3418], ["Si", 0.2475, 0.4939, 0.3399], ["Si", 0.4953, 0.2484, 0.3421], ["Si", 0.7516, 0.0011, 0.3421], ["Si", 0.502, 0.7546, 0.3389], ["Si", 0.7467, 0.496, 0.342], ["Si", 0.125, 0.125, 0.2985], ["Si", 0.375, 0.375, 0.2985], ["Si", 0.125, 0.625, 0.2985], ["Si", 0.375, 0.875, 0.2985], ["Si", 0.625, 0.125, 0.2985], ["Si", 0.875, 0.375, 0.2985], ["Si", 0.625, 0.625, 0.2985], ["Si", 0.875, 0.875, 0.2985], ["Si", 0.0, 0.0, 0.2558], ["Si", 0.25, 0.25, 0.2558], ["Si", 0.0, 0.5, 0.2558], ["Si", 0.25, 0.75, 0.2558], ["Si", 0.5, 0.0, 0.2558], ["Si", 0.75, 0.25, 0.2558], ["Si", 0.5, 0.5, 0.2558], ["Si", 0.75, 0.75, 0.2558], ["Si", 0.125, 0.375, 0.2132], ["Si", 0.375, 0.125, 0.2132], ["Si", 0.125, 0.875, 0.2132], ["Si", 0.375, 0.625, 0.2132], ["Si", 0.625, 0.375, 0.2132], ["Si", 0.875, 0.125, 0.2132], ["Si", 0.625, 0.875, 0.2132], ["Si", 0.875, 0.625, 0.2132], ["Si", 0.0, 0.25, 0.1705], ["Si", 0.25, 0.0, 0.1705], ["Si", 0.0, 0.75, 0.1705], ["Si", 0.25, 0.5, 0.1705], ["Si", 0.5, 0.25, 0.1705], ["Si", 0.75, 0.0, 0.1705], ["Si", 0.5, 0.75, 0.1705], ["Si", 0.75, 0.5, 0.1705], ["Si", 0.125, 0.125, 0.1279], ["Si", 0.375, 0.375, 0.1279], ["Si", 0.125, 0.625, 0.1279], ["Si", 0.375, 0.875, 0.1279], ["Si", 0.625, 0.125, 0.1279], ["Si", 0.875, 0.375, 0.1279], ["Si", 0.625, 0.625, 0.1279], ["Si", 0.875, 0.875, 0.1279], ["Si", 0.0008, 0.9972, 0.0856], ["Si", 0.2572, 0.2484, 0.0838], ["Si", 0.9995, 0.4976, 0.0859], ["Si", 0.2507, 0.7527, 0.0862], ["Si", 0.4964, 0.0054, 0.0844], ["Si", 0.7488, 0.2534, 0.0839], ["Si", 0.5018, 0.4931, 0.085], ["Si", 0.753, 0.7517, 0.0866], ["Si", 0.1281, 0.3747, 0.0442], ["Si", 0.381, 0.1294, 0.0355], ["Si", 0.1301, 0.8781, 0.0419], ["Si", 0.376, 0.6233, 0.0465], ["Si", 0.6236, 0.3748, 0.037], ["Si", 0.8764, 0.1236, 0.044], ["Si", 0.6308, 0.8823, 0.0462], ["Si", 0.8783, 0.628, 0.044], ["Si", 0.0257, 0.2249, 0.0048], ["Si", 0.2308, 0.0198, 0.9968], ["Si", 0.0234, 0.7319, 0.0027], ["Si", 0.2279, 0.5274, 0.005], ["Si", 0.532, 0.2284, 0.9889], ["Si", 0.7348, 0.0197, 0.0015], ["Si", 0.5187, 0.7389, 0.0098], ["Si", 0.7278, 0.5357, 0.0028], ["O", 0.3224, 0.7598, 0.9032], ["O", 0.7872, 0.877, 0.5464], ["O", 0.8782, 0.3605, 0.8928], ["O", 0.7671, 0.5112, 0.9538], ["Ti", 0.4228, 0.3438, 0.7984], ["Si", 0.4256, 0.2629, 0.8952], ["Si", 0.4013, 0.6424, 0.8853], ["Si", 0.4864, 0.6758, 0.585], ["O", 0.0244, 0.3234, 0.7611], ["O", 0.7611, 0.148, 0.6244], ["O", 0.1343, 0.1142, 0.7564], ["Ti", 0.9175, 0.4482, 0.7664], ["O", 0.8263, 0.9341, 0.6972], ["O", 0.2651, 0.3043, 0.781], ["O", 0.0852, 0.0298, 0.835], ["O", 0.1266, 0.6239, 0.4306], ["Ti", 0.3052, 0.8939, 0.632], ["Si", 0.489, 0.9215, 0.7729], ["O", 0.4063, 0.7627, 0.6166], ["O", 0.0942, 0.4236, 0.9121], ["O", 0.1246, 0.1231, 0.9864], ["O", 0.9292, 0.9887, 0.7734], ["O", 0.3483, 0.1003, 0.5394], ["O", 0.6886, 0.283, 0.8556], ["O", 0.2989, 0.5336, 0.8825], ["Ti", 0.4285, 0.0897, 0.6906], ["O", 0.9499, 0.9418, 0.8977], ["O", 0.6453, 0.0436, 0.8584], ["O", 0.005, 0.7379, 0.6997], ["O", 0.7067, 0.5264, 0.8724], ["Si", 0.5022, 0.0099, 0.8644], ["O", 0.2791, 0.268, 0.4708], ["O", 0.0313, 0.8812, 0.5401], ["O", 0.5046, 0.2691, 0.9392], ["O", 0.3972, 0.5085, 0.7778], ["O", 0.1554, 0.8876, 0.7725], ["O", 0.1867, 0.5604, 0.5163], ["O", 0.1178, 0.1164, 0.441], ["O", 0.4208, 0.1282, 0.8748], ["O", 0.4188, 0.5124, 0.4656], ["O", 0.8195, 0.1976, 0.5463], ["O", 0.8029, 0.4618, 0.7251], ["Si", 0.7029, 0.5665, 0.7116], ["O", 0.9543, 0.2838, 0.607], ["O", 0.8424, 0.4288, 0.8152], ["O", 0.1859, 0.2867, 0.7009], ["O", 0.1447, 0.2731, 0.5537], ["Ti", 0.6836, 0.618, 0.9194], ["O", 0.7476, 0.2909, 0.4747], ["O", 0.4237, 0.6822, 0.5394], ["O", 0.9601, 0.2913, 0.9649], ["O", 0.7721, 0.7627, 0.9124], ["O", 0.5925, 0.1618, 0.5207], ["Ti", 0.718, 0.0306, 0.6607], ["O", 0.153, 0.3983, 0.6237], ["O", 0.4968, 0.2504, 0.6989], ["O", 0.7295, 0.1514, 0.7883], ["Si", 0.0254, 0.9129, 0.588], ["O", 0.4314, 0.7812, 0.7636], ["O", 0.3347, 0.4519, 0.6723], ["O", 0.1258, 0.6286, 0.9895], ["O", 0.5881, 0.3824, 0.7737], ["O", 0.7666, 0.6691, 0.6816], ["Si", 0.1549, 0.2601, 0.7505], ["O", 0.96, 0.6692, 0.5115], ["O", 0.5175, 0.3084, 0.6154], ["O", 0.5139, 0.6149, 0.9171], ["Ti", 0.3305, 0.6217, 0.4974], ["Si", 0.7316, 0.1497, 0.8396], ["Si", 0.7043, 0.26, 0.5221], ["O", 0.0015, 0.4638, 0.473], ["Si", 0.5187, 0.3956, 0.5736], ["O", 0.4556, 0.3504, 0.8543], ["O", 0.4971, 0.5288, 0.5975], ["O", 0.0981, 0.5113, 0.6927], ["Si", 0.0648, 0.3591, 0.585], ["O", 0.003, 0.5894, 0.7645], ["O", 0.5603, 0.9431, 0.5683], ["Ti", 0.4869, 0.3915, 0.6638], ["O", 0.7733, 0.78, 0.4688], ["O", 0.6245, 0.1217, 0.4346], ["O", 0.2778, 0.9634, 0.951], ["O", 0.4818, 0.9678, 0.4724], ["O", 0.7966, 0.9582, 0.9602], ["O", 0.4449, 0.81, 0.9733], ["O", 0.6466, 0.3785, 0.5476], ["O", 0.6285, 0.7185, 0.583], ["Si", 0.68, 0.8578, 0.5794], ["Si", 0.037, 0.5448, 0.5149], ["O", 0.0446, 0.179, 0.899], ["O", 0.7268, 0.1336, 0.7131], ["Ti", 0.4972, 0.6284, 0.7855], ["Si", 0.2407, 0.4373, 0.9157], ["Si", 0.9902, 0.0644, 0.8725], ["O", 0.6355, 0.1201, 0.9835], ["O", 0.334, 0.0605, 0.6476], ["Si", 0.8704, 0.8612, 0.9313], ["O", 0.9625, 0.047, 0.5961], ["Si", 0.0798, 0.6292, 0.7231], ["Si", 0.7779, 0.403, 0.8597], ["O", 0.634, 0.9294, 0.7632], ["O", 0.5995, 0.4941, 0.6841], ["Ti", 0.8757, 0.7903, 0.6678], ["O", 0.5553, 0.0084, 0.6708], ["O", 0.3963, 0.9873, 0.7387], ["O", 0.4551, 0.9474, 0.8211], ["O", 0.9546, 0.9429, 0.4653], ["Ti", 0.611, 0.2391, 0.7514], ["O", 0.2985, 0.7521, 0.4638], ["O", 0.2885, 0.4757, 0.9618], ["O", 0.2878, 0.299, 0.9078], ["Ti", 0.2693, 0.8239, 0.7382], ["Si", 0.0742, 0.007, 0.7849], ["Ti", 0.779, 0.0133, 0.7499], ["O", 0.17, 0.9142, 0.6037], ["Si", 0.3789, 0.8663, 0.9331], ["Ti", 0.2899, 0.2521, 0.5269], ["O", 0.8696, 0.1202, 0.8508], ["Si", 0.876, 0.1665, 0.592], ["O", 0.4886, 0.9237, 0.9047], ["O", 0.4688, 0.6666, 0.8403], ["O", 0.006, 0.4708, 0.5583], ["Ti", 0.4944, 0.032, 0.5248], ["O", 0.6276, 0.6487, 0.9895], ["O", 0.7311, 0.8898, 0.6271], ["O", 0.9598, 0.8128, 0.6194], ["Si", 0.1907, 0.4116, 0.6721], ["O", 0.254, 0.8523, 0.6833], ["O", 0.4005, 0.3668, 0.5449], ["O", 0.217, 0.6688, 0.7377], ["O", 0.4829, 0.1848, 0.7796], ["O", 0.6149, 0.6248, 0.4376], ["O", 0.6392, 0.6281, 0.7529], ["Si", 0.9967, 0.3117, 0.9165], ["O", 0.9696, 0.7865, 0.9591], ["Ti", 0.901, 0.828, 0.5051]]}, "definitions": "The barrier for holes is the channel's valence edge less the insulator's, and that for electrons is the insulator's conduction edge less the channel's. By our own rule, the glass's valence edge passes over one filled level for every 20 anions, which in oxides usually puts it 0.2 to 0.7 eV under the highest, and with nitrogen can put it further. Its conduction edge passes over up to as many empty levels that are spread over fewer than ten atoms.", "notes_on_the_results": {"why_null": "Most of this design's stacks have no gap, so charge can cross their interfaces and pin the line-up. The mean barriers are left null, as are those of each stack with no gap."}, "run_times": ["r²SCAN and HSE06 on the channel's crystal in our DFT code (8 atoms): 26 s on 16 vCPUs (Intel Xeon).", "melt, quench and vibrations of the glass with PET-MAD, 6 runs (111 atoms): 844 to 1,694 s each on 4 vCPUs (AMD EPYC, Intel Xeon).", "r²SCAN relaxation of the glass in our DFT code, 6 runs (111 atoms): 128 to 650 s each on 16 vCPUs (AMD EPYC).", "levels of the glass in our DFT code, once with HSE06 and twice with dielectric-dependent PBE0, 6 runs (111 atoms): 292 to 588 s each on 16 vCPUs (AMD EPYC, Intel Xeon).", "melt and quench of the insulator on the channel with PET-MAD, 10 runs (224 atoms): 912 to 1,207 s each on 16 vCPUs (AMD EPYC, Intel Xeon).", "r²SCAN relaxation of the stack in our DFT code, 10 runs (224 atoms): 100 to 303 s each on 16 vCPUs (AMD EPYC, Intel Xeon)."]}